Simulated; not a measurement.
{"step": "chain-C6* → 2 CCC*", "abbreviations": {"chain-C6": "a chain of bare carbon atoms, C6"}, "face": "Mo(321)", "about": "Part of a survey of atoms and small clusters of C, B, Si and P, some with N or O, which a precursor or co-reactant might leave in the thermal atomic layer deposition of Mo on itself. The slab was cut from the crystal at rev-vdW-DF2's lattice (a = 3.149 Å), and is 8.2 Å thick, with its lowest 45% of atoms held. It has narrow (110) terraces, between close-packed steps. In rev-vdW-DF2's tests of this slab with Cl, CO and an adatom, a finer k-mesh than the energies' moved an energy of adsorption by up to 0.02 eV (0.9%), a wider cell (where the site was the same) by 0.010 eV (0.5%), and more held layers by 0.007 eV (0.4%), where the percentages are of those energies' mean size.", "method": "Plane-wave PAW DFT in our DFT code. rev-vdW-DF2 made the structures and vibrations, from starts that learned potentials proposed, and r²SCAN+rVV10, optB88-vdW and RPBE are single points on those structures. optB88-vdW is close kin to rev-vdW-DF2, so their agreement shows little, and RPBE has no dispersion, so it binds large fragments too weakly. A star marks what is adsorbed. Each fragment is alone in its cell on a clean face, where a film that grows is crowded and rough. Energies are electronic, with no zero-point energy unless they say so. The slab is Mo66, with its lowest 30 atoms held, in a cell of 1.11 nm² by 22.5 Å, with a dipole correction. Its k-mesh is 2×2 shifted for structures and 3×3 for energies, which are extrapolated from a Gaussian smearing of 0.2 eV. Each energy had a search for lower electronic states. rev-vdW-DF2's also tested for a magnet, and the other methods have spin only where it found one. Wavenumbers are with the slab held still, so by the reduced mass the stretch of a bond to one of its atoms is too low, by up to about half where that atom is much the lighter. Reactants and products are each at their lowest found, and apart, from runs that aren't among those timed here. Atoms count as bonded within 1.22 times the sum of their covalent radii plus 0.1 Å, and hollows of different stacking aren't told apart.", "search": "The learned potential PET-MAD began 18 scans and 40 guesses with the bonds half made, and refined the lowest, which it also tried at 24 other places. Another learned potential climbed from 32 copies of the lowest tops. DFT tried 2 of the lowest paths, and a lower one may exist. Moves between sites and conformers are taken to be faster than the step. One calculator jumped between all these structures, which is the likely cause of any warning on its trajectory's energy.", "known_errors": ["Against 15 barriers of small molecules on Ru, Rh, Ir and NiAl, derived from measurements (three are those of functionals that match molecular beams, one of them RPBE), the mean absolute error was 0.41 eV (46% of the mean size) in rev-vdW-DF2, 0.50 (55%) in r²SCAN+rVV10, 0.35 (39%) in optB88-vdW and 0.16 (18%) in RPBE. On average rev-vdW-DF2 put the 7 from the gas 0.56 eV (77%) too low, the 5 splittings on the surface 0.29 eV (31%) too low and the 3 recombinations 0.28 eV (22%) too high. In rev-vdW-DF2, 29 differences between them of over 0.2 eV (0.87 on average) were 58% off, and 86% had the right sign. So rev-vdW-DF2 missed our pass mark (0.2 eV and 25%, with differences under 50% off and 85% right in sign). RPBE met it. Trends between faces are barely tested. No measured case had a halogen, a precursor or a large ligand, or was on Mo or a silicide.", "No measured case had B, Si, P, a bare cluster or a C–C scission, and the error in an energy of formation grows with each atom.", "A random 162 steps were searched again on PET-MAD alone, about three times as hard and from another seed. In rev-vdW-DF2 its top was over 0.1 eV lower (about 14% of a typical barrier) in 24, and that much higher in 11. Only 10 of the lower ones were converged saddles that lead to the products, and those were at most 0.5 eV lower.", "As a test of the program alone, VASP made r²SCAN+rVV10 single points on the same structures for 1099 steps of smaller fragments without spin. Its barriers differed from our DFT code's by a mean 0.004 eV (0.6% of their mean size), and by at most 0.03."], "outcome": "The top is a saddle that was converged on DFT's forces, with a negative curvature along its mode. DFT relaxations from its two sides gave the structures before and after it. Those could stop at 0.05 eV/Å, so either may be a shelf and no true minimum.", "top_above_the_reactants_eV": {"rev-vdW-DF2": 0.9, "r²SCAN+rVV10": 0.98, "optB88-vdW": 0.92, "RPBE": 0.93, "range": "0.08 eV, 9% of their mean size (0.08 eV without RPBE)"}, "reaction_energy_eV": {"rev-vdW-DF2": -0.46, "r²SCAN+rVV10": -0.47, "optB88-vdW": -0.43, "RPBE": -0.42, "range": "0.05 eV, 11% of their mean size (0.04 eV without RPBE)", "signs": "agree"}, "rates": {"about": "By transition-state theory, at kT/h over the highest in free energy of the top and the two sides, with no tunnelling, diffusion or count of equivalent paths. Where two fragments meet, a constant is per site, and is to be multiplied by both coverages. The adsorbate's atoms vibrate harmonically on a rigid slab, with imaginary modes and those under 50 cm⁻¹ raised to that, which understates the entropy of what is loosely bound.", "°C": [200, 300, 400], "forward": {"rev-vdW-DF2_zero_point_change_to_the_top_eV": -0.05, "rev-vdW-DF2_prefactor_over_the_top_at_300_°C_per_s": "1.1e+13", "log10_rate_constant_per_s": {"rev-vdW-DF2": [3.9, 5.5, 6.7], "r²SCAN+rVV10": [3.1, 4.9, 6.2], "optB88-vdW": [3.7, 5.4, 6.6], "RPBE": [3.5, 5.3, 6.5], "range": [0.8, 0.6, 0.5], "range_without_RPBE": [0.8, 0.6, 0.5]}}, "backward": {"rev-vdW-DF2_zero_point_change_to_the_top_eV": -0.04, "rev-vdW-DF2_prefactor_over_the_top_at_300_°C_per_s": "2.0e+13", "log10_rate_constant_per_s": {"rev-vdW-DF2": [-0.9, 1.6, 3.4], "r²SCAN+rVV10": [-1.7, 0.9, 2.8], "optB88-vdW": [-0.8, 1.8, 3.5], "RPBE": [-0.8, 1.7, 3.5], "range": [0.9, 0.9, 0.7], "range_without_RPBE": [0.9, 0.9, 0.7]}}}, "in_rev-vdW-DF2": {"apart": {"chain-C6*": "C to 3 Mo (×3); C to 4 Mo (×3)", "CCC*": "C to 4 Mo (×2); C to 3 Mo"}, "along_the_path": {"before": {"eV_against_the_top_on_the_structures_mesh": -0.56, "parting_C3–C4_Å": 1.48, "bonded": "C to 3 Mo (×3); C to 2 Mo; C to 4 Mo (×2)"}, "top": {"eV_against_the_top_on_the_structures_mesh": 0.0, "parting_C3–C4_Å": 1.97, "bonded": "C to 3 Mo (×3); C to 4 Mo (×3)"}, "after": {"eV_against_the_top_on_the_structures_mesh": -0.21, "parting_C3–C4_Å": 2.41, "bonded": "C to 3 Mo (×3); C to 4 Mo (×3)"}}, "at_the_top": {"bonds_to_the_slab_Å": {"C1–Mo(s)": [2.12, 2.14, 2.22], "C2–Mo(s)": [2.29, 2.46, 2.51, 2.54], "C3–Mo(s)": [2.14, 2.24, 2.31], "C4–Mo(s)": [2.17, 2.21, 2.22, 2.22], "C5–Mo(s)": [2.2, 2.21, 2.29], "C6–Mo(s)": [2.12, 2.2, 2.26, 2.27]}, "own_bonds_Å": {"C1–C2": 1.4, "C2–C3": 1.39, "C4–C5": 1.46, "C5–C6": 1.43}, "bader_charge_e": -3.72, "bader_charges_e": {"C1": -0.7, "C2": -0.49, "C3": -0.51, "C4": -0.71, "C5": -0.5, "C6": -0.81}, "work_function_eV": {"clean": 4.45, "with_it": 4.66}, "d_band_centre_of_the_bonded_atoms_when_clean_eV": -0.2, "largest_move_of_a_slab_atom_Å": 0.29, "wavenumbers_cm-1": "251i 177 273 307 363 385 408 415 435 453 476 478 507 531 904 913 1128 1403", "structure_Å": "C1 0.00 0.00 0.42; C2 0.28 -1.36 0.50; C3 0.52 -2.70 0.82; C4 2.29 -3.21 0.14; C5 3.64 -3.71 0.36; C6 4.06 -5.06 0.20; Mo(s) -1.16 -0.51 -1.41; Mo(s) -0.23 1.88 -0.55; Mo(s) 1.84 0.14 -0.67; Mo(s) 0.95 -2.40 -1.43; Mo(s) -1.44 -3.14 0.05; Mo(s) 0.76 -4.81 0.12; Mo(s) 2.88 -4.36 -1.60; Mo(s) 3.78 -1.77 -0.65; Mo(s) 5.68 -3.74 -0.66; Mo(s) 4.96 -6.18 -1.47; Mo(s) 2.84 -6.80 0.04"}}, "run_times": ["a search for a fragment's poses with the learned potential PET-MAD (72 atoms): 584 s on 16 vCPUs (Intel Xeon).", "a search for a step's saddles with the learned potential PET-MAD (72 atoms): 544 s on 16 vCPUs (Intel Xeon).", "rev-vdW-DF2 search for a saddle and its ends in our DFT code, with the learned potential PET-MAD choosing the steps (72 atoms): 367 s on 16 vCPUs (AMD EPYC).", "rev-vdW-DF2 relaxation of a slab in our DFT code (66 atoms): 29 s on 16 vCPUs (AMD EPYC).", "rev-vdW-DF2 single point on a slab in our DFT code, with a search for lower electronic states, 3 runs (66 to 72 atoms): 15 to 284 s each on 16 vCPUs (AMD EPYC).", "r²SCAN+rVV10 single point on a slab in our DFT code, with a search for lower electronic states, 2 runs (66 to 72 atoms): 109 to 164 s each on 16 vCPUs (AMD EPYC).", "optB88-vdW single point on a slab in our DFT code, with a search for lower electronic states, 2 runs (66 to 72 atoms): 31 to 44 s each on 16 vCPUs (AMD EPYC).", "RPBE single point on a slab in our DFT code, with a search for lower electronic states, 2 runs (66 to 72 atoms): 29 to 45 s each on 16 vCPUs (AMD EPYC).", "searches for saddles and their ends with a learned potential, and not DFT (72 atoms): 6 s on one shared H100.", "rev-vdW-DF2 force constants of an adsorbate by finite differences in our DFT code (72 atoms): 698 s on 16 vCPUs (Intel Xeon)."]}